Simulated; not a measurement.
{"material": "amorphous SiO₂/largely crystalline HfO₂ with an oxide layer of 50% Lu and 50% Pm", "family": "dipole layers between amorphous silica and largely crystalline hafnia", "design": {"dopant": "Lu", "codopant": "Pm", "share": 50}, "added_cations_1e14_per_cm2": {"Lu": 3.63, "Pm": 3.63}, "method": "Learned potentials made this structure. NEP89 quenched the two films, and PET-MAD relaxed them, and then, with every mass set to 25 u, melted the middle of the stack at 5000 K, held it at 3200 K for 4.5 ps, cooled it to 1400 K in 9 ps and then to 100 K, and relaxed it. r²SCAN in our DFT code at 500 eV (PAW, Γ point, dipole correction) then relaxed it for up to 12 steps, towards 0.12 eV/Å. Atoms tagged 0 stayed where the potentials put them, and those tagged 2 moved as one body. The undoped stacks' and crystalline oxides' values were calculated beforehand in our DFT code, with the same PAW files. A threshold shift is the vacuum step of a blank, which is the same stack with a layer of HfO₂, less this stack's. The learned potential is poor for open 4f shells, so it melted La in place of Pm, and only the DFT relaxation tells the two apart. There Pm is trivalent, with its 4f electrons held in the core, so their levels are left out of the gap.", "check_against_measurements": "This method missed its check: for six elements, differences between mean shifts were 0.32 V off, where 0.25 was allowed and predicting no change gives 0.44. That supports a large change's direction, and not its size. The other quantities are unchecked. No measured shift was compared for Lu. No measured shift was compared for Pm.", "limits": "There is no silicon channel, gate metal or fixed charge, and the layer was put at the interface by hand. The potentials have no explicit long-range electrostatics. PET-MAD's energies favour large dipoles more than r²SCAN's do, so it probably exaggerates differences between layers. The slab's free faces can set its gap. The melt's height is fixed by an assumed volume for each oxide, which the added thickness mostly repeats.", "note": "This is one small glass. Its step scatters from glass to glass by 0.6 to 1.2 V, depending on the layer, so only the mean of many is a prediction. A state's shares are as our DFT code divides it among the atoms, and another division would give other shares.", "caution": "Some of these results are doubtful; see the notes after them.", "zero_of_the_shifts": "The blank only adds HfO₂ to HfO₂, which should shift nothing, yet its vacuum step lies 0.26 ± 0.05 V from that of the stack with no layer, for an unknown cause. So the zero of these shifts is unsure by about that much, and those from the blank were mostly more negative than the measured ones.", "threshold_shift_of_all_cells_V": {"mean": -0.48, "standard_error": 0.073, "cells": 127, "mean_from_the_stack_with_no_layer": -0.215}, "r2SCAN": {"vacuum_step_hafnia_less_silica_eV": 0.1, "slab_gap_eV": 3.393, "highest_filled_state_shares": {"O": 0.9, "Si": 0.0, "Hf": 0.04, "Pm": 0.0, "Lu": 0.06}, "lowest_empty_state_shares": {"O": 0.53, "Si": 0.45, "Hf": 0.0, "Pm": 0.0, "Lu": 0.01}, "threshold_shift_V": -1.116, "largest_force_left_eV_per_angstrom": 0.201, "dopants": {"Lu": {"effective_coordination_number": 5.66, "oxygen_bond_angstrom": 2.224, "share_of_its_oxygens_on_Si": 0.3, "share_of_its_oxygens_on_Hf": 0.65}, "Pm": {"effective_coordination_number": 5.3, "oxygen_bond_angstrom": 2.351, "share_of_its_oxygens_on_Si": 0.38, "share_of_its_oxygens_on_Hf": 0.62}}, "Si_O_Si_bridges": 40, "oxygens_on_one_Si": 14, "O_O_bonds": 0}, "structure_from_the_learned_potentials": {"cell_angstrom": [10.5, 10.5, 29.0], "elements": "O Si O O O Si Si Si Si O O Si O O O O Si O O O O O O Si O Si O O O O O Si O O O O Si O O Si O O Si O Si Si O O O Si Si Si Si O Si Si O Si O O O Si Si O O O O O O O O O O Hf O O O Hf Hf Hf O O O Hf O O O O Hf Hf Hf Hf O Hf Hf O O O O O Hf Hf O O O Hf Hf Hf O O O O O O O Hf O O O O O O O Hf O O Hf Hf Hf O O Hf O O O O Hf O O O O O O Hf Pm Lu Pm O O O Lu O Pm O O Lu O O Lu Pm O O O O", "tags": "10011101111111000001100011010111011110101011100001010001110100000111000122221112212121111111212211222121222122221112111221121212211122112211221211111111111111111111", "positions_angstrom": [[3.531, 7.063, 16.524], [4.524, 10.298, 5.72], [1.972, 4.996, 6.266], [3.182, 10.404, 9.764], [3.068, 6.067, 10.574], [3.341, 1.609, 13.23], [3.104, 3.962, 6.836], [2.862, 6.312, 15.231], [6.165, 8.834, 10.956], [1.09, 8.27, 10.184], [7.944, 6.631, 12.567], [10.472, 9.912, 12.695], [0.743, 0.87, 10.018], [7.468, 4.762, 10.781], [4.598, 0.019, 7.358], [3.506, 0.895, 5.057], [0.924, 6.164, 6.732], [7.426, 4.479, 6.113], [9.435, 8.549, 8.43], [3.974, 5.119, 14.872], [6.876, 1.902, 13.061], [1.912, 10.171, 6.662], [0.801, 6.593, 8.301], [9.848, 1.529, 6.064], [1.477, 5.556, 15.538], [8.694, 7.548, 11.447], [3.828, 8.836, 5.496], [9.707, 0.682, 12.068], [4.62, 3.964, 6.169], [6.084, 3.769, 14.87], [5.531, 5.224, 12.72], [10.491, 7.626, 9.282], [3.237, 8.404, 8.015], [4.513, 0.47, 13.032], [2.54, 1.577, 11.798], [6.351, 6.878, 14.575], [2.039, 0.362, 10.838], [7.57, 10.186, 7.314], [1.532, 9.783, 12.068], [2.565, 8.672, 6.54], [0.016, 10.003, 14.259], [9.697, 3.078, 6.471], [6.155, 0.488, 13.109], [6.538, 10.164, 11.764], [6.308, 6.633, 13.0], [2.15, 1.126, 5.94], [9.974, 0.565, 7.378], [9.91, 5.659, 6.348], [6.497, 2.114, 6.7], [2.428, 5.015, 9.616], [7.138, 0.727, 6.13], [9.709, 1.208, 10.518], [8.919, 4.444, 6.819], [8.658, 4.427, 8.438], [4.135, 9.626, 8.643], [7.346, 4.359, 9.32], [5.337, 9.062, 9.58], [4.901, 4.238, 13.845], [6.092, 4.233, 8.316], [1.115, 4.284, 10.011], [2.488, 2.455, 6.836], [8.942, 10.105, 8.196], [6.124, 3.7, 6.772], [1.508, 7.546, 6.058], [8.492, 1.073, 5.285], [7.585, 8.217, 10.498], [8.716, 0.252, 9.643], [9.542, 6.68, 10.313], [3.309, 4.565, 8.302], [6.03, 0.002, 5.184], [0.724, 1.404, 5.207], [5.558, 7.75, 12.033], [3.619, 2.772, 22.125], [5.369, 3.889, 22.406], [0.122, 5.299, 21.924], [5.362, 5.26, 23.875], [8.875, 9.414, 20.322], [7.222, 0.411, 19.886], [7.217, 5.439, 19.797], [7.122, 1.306, 23.516], [7.12, 0.049, 21.934], [0.022, 4.138, 18.19], [1.868, 0.01, 23.888], [5.389, 2.768, 18.665], [7.116, 8.023, 22.117], [5.436, 9.411, 20.292], [5.117, 6.59, 19.458], [8.787, 4.19, 20.237], [5.463, 8.368, 18.576], [3.545, 0.274, 19.767], [0.119, 5.451, 19.659], [10.448, 10.309, 16.233], [3.607, 5.3, 21.925], [7.967, 2.906, 14.449], [8.873, 3.888, 22.409], [8.866, 5.262, 23.876], [1.82, 9.425, 20.274], [8.939, 1.443, 19.58], [8.874, 0.01, 23.886], [5.37, 0.011, 23.889], [5.367, 9.141, 22.416], [3.556, 5.293, 19.822], [3.616, 0.048, 21.932], [0.111, 1.548, 17.195], [0.122, 2.773, 22.127], [3.613, 6.551, 23.51], [1.87, 3.89, 22.413], [0.143, 0.321, 19.866], [0.121, 0.05, 21.928], [0.115, 8.024, 22.12], [5.373, 2.453, 23.936], [1.862, 7.703, 23.94], [3.997, 4.251, 18.096], [7.193, 6.954, 18.113], [6.836, 1.46, 17.861], [3.621, 1.303, 23.516], [5.55, 9.069, 16.636], [2.02, 6.517, 19.521], [8.422, 1.374, 15.686], [1.872, 2.452, 23.943], [5.367, 7.7, 23.938], [7.219, 9.516, 18.446], [9.675, 8.549, 12.244], [7.114, 6.553, 23.505], [8.864, 6.678, 20.047], [7.112, 5.299, 21.92], [7.15, 10.338, 16.428], [8.867, 9.141, 22.412], [0.121, 1.302, 23.516], [3.896, 1.516, 18.094], [10.419, 6.928, 18.073], [8.893, 8.124, 18.611], [7.123, 2.774, 22.122], [8.863, 7.703, 23.937], [5.405, 4.114, 20.313], [1.882, 4.11, 20.243], [1.865, 9.141, 22.413], [3.615, 8.024, 22.126], [8.766, 9.142, 16.45], [6.922, 4.166, 18.185], [1.866, 5.261, 23.886], [8.871, 2.453, 23.943], [10.483, 9.562, 18.307], [0.115, 6.555, 23.51], [1.942, 2.875, 17.72], [1.761, 8.197, 18.235], [3.676, 9.458, 15.257], [4.017, 3.088, 13.195], [1.799, 1.397, 19.611], [9.275, 3.89, 13.337], [8.83, 2.878, 17.742], [2.806, 7.404, 13.992], [5.915, 5.684, 16.486], [6.394, 10.252, 14.53], [5.431, 1.428, 20.158], [9.806, 4.516, 11.319], [2.674, 1.181, 14.613], [8.553, 4.219, 15.923], [1.923, 7.265, 11.937], [9.912, 5.76, 14.708], [1.673, 9.345, 16.345], [0.441, 5.977, 12.6], [9.225, 2.694, 10.418], [3.65, 9.26, 18.432]]}, "structure_after_r2SCAN": {"cell_angstrom": [10.5, 10.5, 29.0], "elements": "O Si O O O Si Si Si Si O O Si O O O O Si O O O O O O Si O Si O O O O O Si O O O O Si O O Si O O Si O Si Si O O O Si Si Si Si O Si Si O Si O O O Si Si O O O O O O O O O O Hf O O O Hf Hf Hf O O O Hf O O O O Hf Hf Hf Hf O Hf Hf O O O O O Hf Hf O O O Hf Hf Hf O O O O O O O Hf O O O O O O O Hf O O Hf Hf Hf O O Hf O O O O Hf O O O O O O Hf Pm Lu Pm O O O Lu O Pm O O Lu O O Lu Pm O O O O", "tags": "10011101111111000001100011010111011110101011100001010001110100000111000122221112212121111111212211222121222122221112111221121212211122112211221211111111111111111111", "positions_angstrom": [[3.658, 7.441, 16.362], [4.524, 10.298, 5.72], [1.972, 4.996, 6.266], [3.184, 10.47, 9.692], [3.052, 6.127, 10.55], [3.335, 1.926, 13.109], [3.104, 3.962, 6.836], [2.873, 6.724, 15.113], [6.178, 9.087, 10.906], [1.12, 8.365, 10.106], [7.984, 6.844, 12.552], [10.493, 10.134, 12.592], [0.764, 1.11, 9.937], [7.472, 4.934, 10.74], [4.598, 0.019, 7.358], [3.506, 0.895, 5.057], [0.924, 6.164, 6.732], [7.426, 4.479, 6.113], [9.435, 8.549, 8.43], [3.899, 5.494, 14.669], [6.826, 2.292, 12.836], [1.912, 10.171, 6.662], [0.801, 6.593, 8.301], [9.848, 1.529, 6.064], [1.463, 6.061, 15.464], [8.742, 7.752, 11.442], [3.828, 8.836, 5.496], [9.686, 0.861, 11.947], [4.62, 3.964, 6.169], [5.96, 4.032, 14.768], [5.552, 5.526, 12.62], [10.517, 7.663, 9.261], [3.237, 8.404, 8.015], [4.583, 0.846, 13.234], [2.725, 1.755, 11.596], [6.39, 7.135, 14.543], [2.068, 0.558, 10.728], [7.57, 10.186, 7.314], [1.543, 10.022, 11.951], [2.565, 8.672, 6.54], [0.009, 10.307, 14.132], [9.697, 3.078, 6.471], [6.204, 0.825, 12.891], [6.242, 10.6, 11.426], [6.349, 6.908, 12.984], [2.15, 1.126, 5.94], [9.974, 0.565, 7.378], [9.91, 5.659, 6.348], [6.497, 2.114, 6.7], [2.451, 5.026, 9.626], [7.138, 0.727, 6.13], [9.698, 1.372, 10.408], [8.919, 4.444, 6.819], [8.658, 4.427, 8.438], [4.135, 9.626, 8.643], [7.358, 4.333, 9.343], [5.346, 9.025, 9.513], [4.838, 4.555, 13.709], [6.092, 4.233, 8.316], [1.122, 4.307, 9.992], [2.488, 2.455, 6.836], [8.942, 10.105, 8.196], [6.124, 3.7, 6.772], [1.508, 7.546, 6.058], [8.492, 1.073, 5.285], [7.664, 8.552, 10.572], [8.743, 0.336, 9.595], [9.518, 6.816, 10.308], [3.309, 4.565, 8.302], [6.03, 0.002, 5.184], [0.724, 1.404, 5.207], [5.631, 8.07, 12.058], [3.477, 3.154, 21.75], [5.227, 4.27, 22.031], [-0.02, 5.68, 21.549], [5.22, 5.641, 23.5], [8.699, 9.796, 19.953], [7.054, 0.75, 19.515], [7.052, 5.853, 19.442], [6.98, 1.687, 23.141], [6.978, 0.431, 21.559], [-0.077, 4.601, 17.83], [1.726, 0.391, 23.513], [5.243, 3.11, 18.326], [6.975, 8.404, 21.742], [5.283, 9.756, 19.88], [4.997, 6.975, 19.054], [8.646, 4.566, 19.807], [5.272, 8.768, 18.102], [3.422, 0.645, 19.433], [-0.026, 5.887, 19.311], [10.333, 10.736, 16.064], [3.466, 5.681, 21.549], [7.907, 3.242, 14.297], [8.731, 4.269, 22.034], [8.724, 5.644, 23.501], [1.681, 9.807, 19.913], [8.753, 1.832, 19.338], [8.733, 0.392, 23.511], [5.228, 0.392, 23.514], [5.225, 9.522, 22.041], [3.454, 5.708, 19.461], [3.474, 0.43, 21.557], [0.044, 1.897, 17.205], [-0.02, 3.154, 21.752], [3.471, 6.932, 23.135], [1.728, 4.272, 22.038], [-0.015, 0.762, 19.502], [-0.021, 0.432, 21.553], [-0.026, 8.406, 21.745], [5.231, 2.834, 23.56], [1.72, 8.084, 23.564], [3.855, 4.633, 17.733], [7.039, 7.317, 17.715], [6.702, 1.835, 17.539], [3.479, 1.685, 23.141], [5.355, 9.718, 16.212], [1.881, 6.902, 19.246], [8.462, 1.74, 15.484], [1.73, 2.834, 23.568], [5.225, 8.082, 23.563], [7.048, 9.86, 18.051], [9.801, 8.7, 12.198], [6.972, 6.935, 23.13], [8.69, 7.068, 19.709], [6.97, 5.68, 21.545], [7.098, 10.697, 16.051], [8.726, 9.522, 22.037], [-0.02, 1.683, 23.141], [3.712, 1.914, 17.794], [10.28, 7.325, 17.766], [8.718, 8.501, 18.262], [6.982, 3.155, 21.747], [8.721, 8.084, 23.562], [5.248, 4.5, 19.951], [1.773, 4.473, 19.838], [1.723, 9.522, 22.038], [3.473, 8.405, 21.75], [8.69, 9.506, 16.179], [6.769, 4.532, 17.875], [1.724, 5.642, 23.511], [8.729, 2.835, 23.568], [10.318, 9.921, 18.03], [-0.027, 6.936, 23.134], [1.807, 3.303, 17.724], [1.603, 8.61, 18.024], [3.418, 9.889, 15.058], [3.92, 3.441, 13.031], [1.695, 1.792, 19.45], [9.324, 4.098, 13.235], [8.728, 3.324, 17.616], [2.798, 7.831, 13.885], [5.736, 5.934, 16.315], [6.834, 10.452, 14.062], [5.282, 1.802, 19.831], [9.805, 4.682, 11.25], [2.482, 1.511, 14.377], [8.459, 4.588, 15.707], [1.933, 7.43, 11.878], [9.932, 5.946, 14.593], [1.524, 9.71, 16.15], [0.474, 6.13, 12.508], [9.114, 2.833, 10.314], [3.495, 9.679, 18.048]]}, "notes_on_the_results": {"known_limit": "Where our DFT code holds a lanthanide's 4f shell in the core, it uses pslibrary's PAW files with an added f projector. That projector was set by agreement with VASP, so a repeat in VASP isn't wholly independent. "}, "run_times": ["melt and quench of 2 cells with the learned potential PET-MAD, 64 runs (164 atoms): 2,799 to 5,466 s each on 4 vCPUs (AMD EPYC, Intel Xeon).", "r²SCAN relaxation in our DFT code, 128 runs (164 atoms): 192 to 1,588 s each on 16 vCPUs (AMD EPYC, Intel Xeon).", "HSE06 single point in our DFT code, 4 runs (164 atoms): 889 to 1,066 s each on 16 vCPUs (Intel Xeon)."]}